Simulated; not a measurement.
{"subject": "Diffusion of one Ti adatom on bare Ge(100), with buckled dimers (p(2×2))", "series": ["Adatoms on bare Ge(100), with buckled dimers (p(2×2)), in which the adatom changes", "Ti adatoms on bare faces of compounds and semiconductors, in which the substrate changes"], "substrate": "The cell has Ge₅₆H₁₆ and one adatom, in 11.31 × 11.31 Å at 90°, and is 25.2 Å high. The slab was cut from the bulk crystal, with 7 atomic layers and an H-capped back. The lowest 2 layers and their H are held. Its lattice constants are r²SCAN+rVV10's. The p(2×2) buckling stands in for the real face's closely related c(4×2). The clean slab was relaxed in each semilocal method, also from one random shake, after which it distorted by up to 0.13 Å in PBEsol (which lowers the cell by 0.02 eV). Each method keeps its own lowest structure, and the others' began from r²SCAN+rVV10's.", "method": {"r²SCAN+rVV10": "Plane-wave PAW in our DFT code, with a cutoff of 510 eV (the middle of a smooth one), 2 × 2 k-points shifted off Γ, Gaussian smearing of 0.01 eV extrapolated to zero, and a dipole correction. Spin is collinear, with a free moment. Each site and saddle is converged to 0.03 eV/Å on DFT's own forces, and each saddle's DFT curvature along its path is negative or nearly zero, unless a doubt says otherwise. Forces had an SCF tolerance of 1e-6 eV an atom, which is looser than the default. Each energy had the default, and the program's search for lower electronic states.", "rev-vdW-DF2": "Converged in the same way in the same cell, with a cutoff of 510 eV. Its points began at r²SCAN+rVV10's, and it had no search of its own for other sites or paths.", "PBEsol": "Converged in the same way in the same cell, with a cutoff of 510 eV. Its points began at r²SCAN+rVV10's, and it had no search of its own for other sites or paths.", "HSE06+D3(BJ)": "Single points on r²SCAN+rVV10's structures, at 510 eV, with the search for lower electronic states. D3 has its published weights, under which its coefficients can jump along a path, so the barriers are HSE06's without it. Only each route's highest saddle was repeated.", "search": "The learned potential PET-MAD-S v1.6.0, corrected to this case's 399 r²SCAN+rVV10 points, proposed the structures. From 19 unlike places it found 7 sites and traced 40 paths between sites. Exchange with the surface's atoms isn't covered. Every energy here is DFT's, but which sites a saddle joins, and the stability of each point in other directions, rest on that corrected potential. Further rounds let routes stop at minima beneath the surface that lie above the lowest site, but DFT converged no lower route, so the sites and routes are the earlier rounds'.", "left_out": "The energies have no zero-point or thermal part, and no spin–orbit coupling. The cell is neutral, and the surface has no defects but those named."}, "known_errors": ["Against 87 measured barriers on flat faces, mostly of metals, r²SCAN+rVV10's median error is 26% (0.08 eV), more often too high than too low, which misses our mark of 20%. Between cases that share an adatom or a substrate and differ by over 0.1 eV, it has the right order in 169 of 186 pairs, with a mean error of 47% of the mean difference. The measurements have errors too, and those of different laboratories sometimes differ severalfold. Only 9 of them aren't on metals (Ge(001), Si(001), TiO2(110), graphene), and there the median error is 31% (0.09 eV), or 26% in PBEsol.", "Against 26 measured adsorption energies of metal atoms, nearly all on metals, r²SCAN+rVV10's median error is 26% (0.53 eV; always guessing the measured median gives 15%), and it binds too strongly in 21. That misses our mark of 10%.", "A harder search from other starts, begun on another potential, was made for 19 random cases of this sort (4 slower ones, on the less symmetric faces above all, had not ended, and may do worse). It changed 1 of 18 barriers by over 0.03 eV (+0.12 eV), and 3 more had a value in only one of the searches. Rearranged structures are only met by chance, and it met one over 0.1 eV below the usual search's lowest in 4 of those cases. In one its lowest site was 0.1 eV (3%) lower.", "Thicker or wider slabs of this sort weren't tried with an adatom."], "meanings": "An adsorption energy is from the clean slab and the free atom, and is negative where the atom binds. A barrier for hopping is the highest saddle on the lowest route that was found from the adatom's lowest site to a copy of it, less that site's energy. A structure counts as rearranged, and not as a site, if an atom of the slab has left its place, or if the adatom lies over 2 Å below where it would touch the slab from above (by covalent radii).", "doubts": ["Some of these results are doubtful; see the notes after them."], "energies_eV": {"barrier for hopping, in the easiest direction": {"r²SCAN+rVV10": 1.587, "rev-vdW-DF2": 1.868, "PBEsol": 2.022, "HSE06": 1.142}, "adsorption energy": {"r²SCAN+rVV10": -5.077, "rev-vdW-DF2": -5.449, "PBEsol": -5.935, "HSE06+D3(BJ)": -4.53}, "adsorption energy in the rearranged structure": {"r²SCAN+rVV10": -5.12}}, "agreement_between_methods": ["The barrier for hopping spans 0.880 eV among these 4 methods, or 53% of their mean size.", "The adsorption energy spans 1.405 eV among these 4 methods, or 27% of their mean size.", "They agree on the sign of each energy that more than one of them gives."], "second_code": "r²SCAN+rVV10 single points in VASP, on our DFT code's structures in that functional, at 600 eV and with its own PAW datasets, put the barrier for hopping in the easiest direction at 1.593 eV. That is +0.006 eV (+0%) from our DFT code's, and VASP's largest force on a free atom is 0.03 eV/Å.", "routes_in_r²SCAN+rVV10": {"barrier for hopping, in the easiest direction": "Routes of this height span the whole plane. On the corrected potential one of them has 7 moves, of 0.0, 3.3, 0.3, 0.8, 0.8, 3.3 and 0.1 Å, and advances by (-5.6, 5.6) Å. A move of under 0.3 Å is the surface's own rearrangement, such as a dimer's flip."}, "sites_and_saddles_in_r²SCAN+rVV10": {"lowest site": {"nearest_neighbours_A": "2 Ge at 2.48, 2 Ge at 2.50, 2 Ge at 2.52", "height_over_the_clean_slab's_outermost_atom_A": -0.22, "most_displaced_atom_of_the_slab": "Ge, by 0.74 Å", "adatom's_Bader_charge_e": 1.27, "adatom's_Hirshfeld_moment_muB": 0.0, "highest_filled_and_lowest_empty_level_at_the_sampled_k_points_from_the_vacuum_eV": {"r²SCAN+rVV10": [-5.18, -4.46], "HSE06+D3(BJ)": [-5.28, -4.24]}, "atoms_around_the_adatom_A": "Ti 0.00 0.00 0.00; Ge -2.44 -0.46 0.05; Ge 2.44 0.46 0.05; Ge -0.48 -2.45 0.02; Ge 0.48 2.45 0.02; Ge -1.37 1.43 -1.56; Ge 1.38 -1.43 -1.56; Ge 0.00 0.00 -3.00"}, "saddle of the hop": {"energy_over_the_lowest_site_eV": 1.587, "nearest_neighbours_A": "1 Ge at 2.46, 1 Ge at 2.55, 1 Ge at 2.71", "height_over_the_clean_slab's_outermost_atom_A": 1.02, "most_displaced_atom_of_the_slab": "Ge, by 0.66 Å", "adatom's_Bader_charge_e": 1.02, "adatom's_Hirshfeld_moment_muB": 1.84, "cell's_moment_muB": 2.0, "highest_filled_and_lowest_empty_level_at_the_sampled_k_points_from_the_vacuum_eV": {"r²SCAN+rVV10": [-4.35, -3.92], "HSE06+D3(BJ)": [-4.5, -3.69]}, "adatom's_rough_share_of_the_motion_along_the_path": 0.87, "atoms_around_the_adatom_A": "Ti 0.00 0.00 0.00; Ge 1.72 1.19 -1.30; Ge -1.20 -1.84 -1.29; Ge -0.15 0.08 -2.70; Ge 3.48 -0.80 -0.95; Ge 0.56 -3.47 -1.91"}, "other site 1": {"energy_over_the_lowest_site_eV": 0.092, "nearest_neighbours_A": "2 Ge at 2.48, 3 Ge at 2.50, 1 Ge at 2.54", "height_over_the_clean_slab's_outermost_atom_A": -0.21, "most_displaced_atom_of_the_slab": "Ge, by 0.95 Å, with its neighbours 1 Ge at 2.49, 2 Ge at 2.53 Å", "adatom's_Bader_charge_e": 1.28, "adatom's_Hirshfeld_moment_muB": 0.0, "highest_filled_and_lowest_empty_level_at_the_sampled_k_points_from_the_vacuum_eV": {"r²SCAN+rVV10": [-5.21, -4.36]}, "atoms_around_the_adatom_A": "Ti 0.00 0.00 0.00; Ge -2.43 -0.48 0.01; Ge 0.48 2.44 0.01; Ge 2.46 0.45 0.05; Ge -0.45 -2.46 0.05; Ge -1.37 1.37 -1.59; Ge 1.43 -1.44 -1.53; Ge 0.05 -0.05 -3.00"}, "other site 2": {"energy_over_the_lowest_site_eV": 1.049, "nearest_neighbours_A": "1 Ge at 2.63, 1 Ge at 2.66, 1 Ge at 2.70, 1 Ge at 2.74, 1 Ge at 2.84", "height_over_the_clean_slab's_outermost_atom_A": -0.32, "most_displaced_atom_of_the_slab": "Ge, by 0.96 Å, with its neighbours 1 Ge at 2.56, 1 Ge at 2.59, 1 Ge at 2.76 Å", "adatom's_Bader_charge_e": 1.26, "adatom's_Hirshfeld_moment_muB": 1.27, "cell's_moment_muB": 2.0, "highest_filled_and_lowest_empty_level_at_the_sampled_k_points_from_the_vacuum_eV": {"r²SCAN+rVV10": [-4.96, -4.32]}, "atoms_around_the_adatom_A": "Ti 0.00 0.00 0.00; Ge 1.02 -1.95 -1.46; Ge -1.99 1.04 -1.44; Ge 2.60 -0.73 0.15; Ge -0.70 2.65 0.11; Ge -0.42 -0.38 -2.78; Ge -0.06 -3.53 0.25; Ge -3.58 -0.07 0.23; Ge 3.79 0.90 -1.29"}, "rearranged structure": {"energy_over_the_lowest_site_eV": -0.044, "place": "beneath the surface", "nearest_neighbours_A": "2 Ge at 2.52, 2 Ge at 2.59, 1 Ge at 2.61, 2 Ge at 2.79, 2 Ge at 2.81", "height_over_the_clean_slab's_outermost_atom_A": -1.96, "most_displaced_atom_of_the_slab": "Ge, by 1.09 Å, with its neighbours 2 Ge at 2.57, 1 Ti at 2.59 Å", "adatom's_Bader_charge_e": 1.25, "adatom's_Hirshfeld_moment_muB": 0.62, "cell's_moment_muB": 1.0, "atoms_around_the_adatom_A": "Ti 0.00 0.00 0.00; Ge -1.62 -1.54 -1.16; Ge 1.54 1.62 -1.16; Ge -0.03 0.03 -2.59; Ge 1.13 -1.13 2.04; Ge -1.05 1.05 2.14; Ge -0.06 -2.75 0.44; Ge 2.75 0.07 0.44; Ge -2.77 0.10 0.45; Ge -0.10 2.77 0.45"}}, "clean_surface": {"band_edges_on_a_Γ_centred_2x2_mesh_from_the_vacuum_eV": {"r²SCAN+rVV10": [-4.95, -4.65], "HSE06+D3(BJ)": [-5.05, -4.41]}, "the_same_at_the_k_points_of_the_adatom's_runs,_which_can_miss_the_edges": {"r²SCAN+rVV10": [-5.0, -4.58], "HSE06+D3(BJ)": [-5.1, -4.34]}}, "free_atom": {"moment_muB": {"r²SCAN+rVV10": 4.0, "rev-vdW-DF2": 3.5, "PBEsol": 4.0, "HSE06+D3(BJ)": 2.0}, "note": "Each is that method's lowest state, while the real atom has 2 unpaired electrons (by ASE's table)."}, "notes_on_the_results": {"doubts": ["r²SCAN+rVV10 converged on a lower saddle than the one given, which the search's last paths don't include, so it may have missed a lower route.", "The search met a structure in which the atom has gone beneath the surface, or displaced or reacted with its atoms, and which is 0.04 eV lower in r²SCAN+rVV10. So any barriers are those of a metastable adatom, and the barrier to that structure, which wasn't calculated, may be lower.", "In r²SCAN+rVV10 a path between sites that is lower than the hop leads down into a rearranged structure, on the corrected potential. It wasn't counted as a hop, so the atom may well sink or react before it hops, and no rates are given.", "At the lowest site the atom lies within the top layers, with six or more of their atoms around it, so it is no ordinary adatom.", "At the other site 1 an atom far from the adatom has moved by 0.9 Å, so its energy probably depends on the cell's size.", "At the other site 2 an atom far from the adatom has moved by 0.9 Å, so its energy probably depends on the cell's size.", "In r²SCAN+rVV10 the rearranged structure has partly filled or nearly touching levels, so the energy and moment there may depend on the cell and the k-mesh, and no polaron was sought.", "In r²SCAN+rVV10, rev-vdW-DF2, PBEsol and HSE06+D3(BJ) the spin differs between a site and its saddle. The barrier assumes that it changes freely, and a crossing of the two states elsewhere on the path could lie higher."]}, "run_times": ["r²SCAN+rVV10 relaxation of a clean slab in our DFT code (72 atoms): 146 s on 16 vCPUs (AMD EPYC).", "search for sites and paths on the learned potential PET-MAD-S v1.6.0 (73 atoms): 1,364 s on 8 vCPUs (AMD EPYC).", "r²SCAN+rVV10 single points that steer the search in our DFT code, 54 runs (73 atoms): 193 to 2,260 s each on 16 vCPUs (AMD EPYC, AMD EPYC 9755, Intel Xeon, Intel Xeon 6975P-C, Intel Xeon Platinum 8488C).", "search for sites and paths on the learned potential PET-MAD-S v1.6.0, corrected to the DFT points so far, 18 runs (73 atoms): 691 to 8,693 s each on 16 vCPUs (AMD EPYC, Intel Xeon).", "r²SCAN+rVV10 points that settle a minimum, and its search for lower states, in our DFT code, 5 runs (73 atoms): 333 to 1,302 s each on 16 vCPUs (AMD EPYC, Intel Xeon).", "r²SCAN+rVV10 points that settle a saddle, and its search for lower states, in our DFT code, 9 runs (73 atoms): 269 to 3,386 s each on 16 vCPUs (AMD EPYC, Intel Xeon).", "r²SCAN+rVV10 single points that steer the search in our DFT code, 45 runs (73 atoms): 15 to 34 s each on one H100.", "r²SCAN+rVV10 points that settle a saddle, and its search for lower states, in our DFT code, 13 runs (73 atoms): 47 to 600 s each on one H100.", "r²SCAN+rVV10 points that settle a minimum, and its search for lower states, in our DFT code, 5 runs (73 atoms): 44 to 69 s each on one H100.", "r²SCAN+rVV10 single point of a clean slab, with the search for lower states, in our DFT code (72 atoms): 133 s on 16 vCPUs (AMD EPYC).", "r²SCAN+rVV10 states of a free atom in our DFT code (1 atoms): 75 s on 8 vCPUs (AMD EPYC).", "r²SCAN+rVV10 single point of a clean slab, for its band edges, in our DFT code (72 atoms): 8 s on one H100.", "r²SCAN+rVV10 single points for the adatom's vibrations in our DFT code, 2 runs (73 atoms): 22 to 30 s each on one H100.", "rev-vdW-DF2 relaxation of a clean slab in our DFT code, 2 runs (72 atoms): 37 to 147 s each on 16 vCPUs (AMD EPYC).", "rev-vdW-DF2 single point of a clean slab, with the search for lower states, in our DFT code (72 atoms): 95 s on 16 vCPUs (AMD EPYC).", "rev-vdW-DF2 states of a free atom in our DFT code (1 atoms): 124 s on 8 vCPUs (AMD EPYC).", "rev-vdW-DF2 points that settle a minimum, and its search for lower states, in our DFT code, 3 runs (73 atoms): 32 to 37 s each on one H100.", "rev-vdW-DF2 points that settle a saddle, and its search for lower states, in our DFT code (73 atoms): 50 s on one H100.", "PBEsol relaxation of a clean slab in our DFT code, 2 runs (72 atoms): 24 to 127 s each on 16 vCPUs (AMD EPYC).", "PBEsol single point of a clean slab, with the search for lower states, in our DFT code (72 atoms): 81 s on 16 vCPUs (AMD EPYC).", "PBEsol states of a free atom in our DFT code (1 atoms): 69 s on 8 vCPUs (AMD EPYC).", "PBEsol points that settle a minimum, and its search for lower states, in our DFT code, 3 runs (73 atoms): 33 to 38 s each on one H100.", "PBEsol points that settle a saddle, and its search for lower states, in our DFT code (73 atoms): 42 s on one H100.", "HSE06+D3(BJ) single point of a clean slab, with the search for lower states, in our DFT code (72 atoms): 41 s on one H200.", "HSE06+D3(BJ) states of a free atom in our DFT code (1 atoms): 41 s on 8 vCPUs (AMD EPYC).", "HSE06+D3(BJ) single point of a clean slab, for its band edges, in our DFT code (72 atoms): 12 s on one H200.", "HSE06+D3(BJ) single points, with the search for lower states, in our DFT code (73 atoms): 112 s on one H100."]}